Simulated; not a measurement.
{"formula": "Mo2Se3S", "space_group": "P3m1", "property": "band gap", "method": {"name": "HSE06, without phonons or spin–orbit coupling, but for the values that name the coupling", "program": "dft", "known_error": "In our tests on 150 semiconductors to which it gave 1 to 4 eV, HSE06 missed the measured gap by 0.3 eV on average, and was up to about 1 eV too narrow in ionic ones."}, "values": {"band_gap_eV": 1.22, "gap_type": "indirect", "valence_top_at": "Γ", "conduction_bottom_at": "K", "least_direct_gap_eV": 1.5, "least_direct_gap_at": "K", "band_gap_with_spin_orbit_eV": 1.2}, "structure": {"cell": {"a": 3.271, "c": 12.923}, "sites": [["Mo", "1a", 0, 0, 0], ["Mo", "1b", "1/3", "2/3", 0.4902], ["Se", "1a", 0, 0, 0.361], ["Se", "1a", 0, 0, 0.6193], ["Se", "1b", "1/3", "2/3", 0.8699], ["S", "1b", "1/3", "2/3", 0.117]], "relaxed_in": "r²SCAN+rVV10", "starting_structure": "a calculated one from the Open Quantum Materials Database"}, "ground_state": {"method": "r²SCAN+rVV10", "program": "dft", "energy_above_hull_meV_per_atom": 7, "band_gap_eV": 0.85, "magnetic_order": "none"}, "notes_on_the_results": {"notes": ["The gap with spin–orbit coupling is HSE06's, less the 0.02 eV that the coupling takes from the gap in r²SCAN on this structure."]}, "run_times": {"this_property": ["HSE06 single point with band energies (6 atoms, 144 k-points, bands at 3 k-points): 28 s on 16 vCPUs (AMD EPYC).", "HSE06 single point (6 atoms, 144 k-points): 29 s on 16 vCPUs (AMD EPYC).", "r²SCAN single point, 2 runs (6 atoms): 4 s (98 k-points) and 7 s (432 k-points) on 4 vCPUs (AMD EPYC).", "r²SCAN single point with band energies, 2 runs (6 atoms, 225 k-points): 5 s (bands at 12 k-points) and 13 s (bands at 123 k-points) on 4 vCPUs (AMD EPYC).", "r²SCAN+SOC single point with band energies (6 atoms, 144 k-points, with a search for the band edges over many further k-points): 14 s on 16 vCPUs (AMD EPYC).", "Together these used 21 vCPU-minutes.", "Of these, the runs added for a study of the band edges with spin–orbit coupling (methods run: r²SCAN, r²SCAN+SOC) used 5.7 vCPU-minutes.", "A calculation may also rest on runs that weren't added for it."]}}